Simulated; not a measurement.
{"formula": "CsAu2F7", "space_group": "C2/c", "property": "Seebeck coefficient against doping and temperature", "of": {"carriers": "holes"}, "method": {"name": "Boltzmann equation at a constant relaxation time, on r²SCAN's bands with spin–orbit coupling", "program": "The DFT code and BoltzTraP2 26.3.1", "known_error": "In our only tests with gaps over 1 eV in r²SCAN, on three oxides and TiCoSb, whose gaps reach 2.2 eV, it fell short of all 14 measured coefficients, typically by a third."}, "notes": ["BoltzTraP2 interpolated the bands from 171 k-points that symmetry leaves distinct, and misses further points near the edges by about 4 meV.", "Each mass is that of one parabolic band with as many holes and the same conductivity or Seebeck coefficient.", "The values without an axis are for grains of all orientations side by side. In so low a symmetry the axes are the conductivity's principal ones, which are found anew at each doping and temperature.", "While one sign of carrier conducts, the coefficient depends on how the relaxation time changes with energy, and not on its length. The second set of values has scattering in proportion to the density of states, which in doped crystals missed measurements by more, nearly always falling short, and sometimes had the wrong sign.", "Doping only moves the Fermi level in the static crystal's bands, which is crude at 10²¹ per cm³. Phonon drag and polarons are left out, and whether the crystal can be so doped or so heated isn't calculated.", "The remaining notes are on the crystal's structure and ground state.", "In our tests on compounds of Rh, Ir, Pd, Pt or Au with oxygen or a halogen, the gap in r²SCAN was typically 30 to 50% narrower than HSE06's, which may itself be too wide.", "With spin–orbit coupling a gap in r²SCAN is usually too narrow, so it needn't be nearer the real one than the gap without."], "caution": "Some of these results are doubtful; see the notes after them.", "structure": {"cell": {"a": 11.452, "b": 10.803, "c": 7.464, "beta": 125.14}, "sites": [["Cs", "4e", 0, 0.193, 0.25], ["Au", "8f", 0.1868, 0.3999, 0.8533], ["F", "4e", 0, 0.6805, 0.25], ["F", "8f", 0.1322, 0.0333, 0.0486], ["F", "8f", 0.1421, 0.453, 0.4478], ["F", "8f", 0.2328, 0.2509, 0.7628]], "relaxed_in": "r²SCAN", "starting_structure": "a calculated one from the Materials Project"}, "values": {"net_doping_per_cm3": [1e+18, 1e+19, 1e+20, 1e+21], "seebeck_coefficient_microvolt_per_K": {"300 K": [719, 521, 324, 134], "600 K": [783, 585, 386, 188], "900 K": [814, 616, 418, 218]}, "seebeck_coefficient_with_scattering_by_density_of_states_microvolt_per_K": {"300 K": [662, 463, 266, 80], "600 K": [744, 545, 347, 151], "900 K": [786, 588, 389, 191]}, "seebeck_coefficient_by_axis_microvolt_per_K": {"best conducting": {"300 K": [729, 531, 334, 146], "600 K": [788, 589, 391, 192], "900 K": [814, 616, 417, 217]}, "second": {"300 K": [710, 512, 314, 121], "600 K": [777, 578, 380, 182], "900 K": [812, 614, 415, 217]}, "third": {"300 K": [708, 510, 312, 119], "600 K": [782, 583, 385, 189], "900 K": [822, 624, 425, 228]}}, "conductivity_over_relaxation_time_1e18_per_ohm_m_s": {"300 K": [0.0027, 0.027, 0.27, 2.1], "600 K": [0.0014, 0.014, 0.14, 1.2], "900 K": [0.00089, 0.0088, 0.088, 0.8]}, "conductivity_over_relaxation_time_by_axis_1e18_per_ohm_m_s": {"best conducting": {"300 K": [0.004, 0.04, 0.39, 3.3], "600 K": [0.0022, 0.022, 0.21, 1.9], "900 K": [0.0014, 0.014, 0.14, 1.3]}, "second": {"300 K": [0.003, 0.03, 0.29, 2.2], "600 K": [0.0014, 0.014, 0.14, 1.2], "900 K": [0.00088, 0.0088, 0.087, 0.79]}, "third": {"300 K": [0.0012, 0.012, 0.11, 0.87], "600 K": [0.00056, 0.0056, 0.055, 0.47], "900 K": [0.00036, 0.0036, 0.036, 0.33]}}, "fermi_level_below_the_valence_band_top_eV": {"300 K": [-0.16, -0.1, -0.04, 0.03], "600 K": [-0.39, -0.27, -0.15, -0.02], "900 K": [-0.63, -0.45, -0.27, -0.09]}, "conductivity_mass_in_electron_masses": {"300 K": [10, 10, 11, 13], "600 K": [20, 20, 21, 24], "900 K": [32, 32, 32, 35]}, "seebeck_mass_in_electron_masses": {"300 K": [5.8, 5.7, 5.7, 5.2], "600 K": [4.7, 4.7, 4.7, 4.3], "900 K": [4.0, 4.0, 4.0, 3.7]}, "highest_power_factor_over_relaxation_time_1e10_W_per_m_K2_s": {"300 K": 4.3, "600 K": 4.2, "900 K": 3.8}, "doping_at_that_power_factor_per_cm3": {"300 K": 5e+20, "600 K": 9e+20, "900 K": 1e+21}, "seebeck_coefficient_at_that_power_factor_microvolt_per_K": {"300 K": 186, "600 K": 198, "900 K": 218}, "gap_of_these_bands_eV": 2.27}, "ground_state": {"method": "r²SCAN", "program": "dft", "energy_above_hull_meV_per_atom": 0, "magnetic_order": "none"}, "notes_on_the_results": {"notes": ["The holes are so heavy that they may hop rather than move in bands, which the calculation assumes.", "The bands have a gap of 2.27 eV, against a gap of 2.40 eV without spin–orbit coupling.", "Within 0.3 eV of their top, the valence bands have maxima at Γ (one valley), at the zone-boundary point k = (0.5, 0.5, 0) (one valley, 0.10 eV lower), at a point near k = (0.48, 0.68, −0.33) (2 valleys, 0.19 eV lower) and at the zone-boundary point k = (0, 1, 0) (one valley, 0.26 eV lower). Here k is in the reciprocal axes of the conventional cell. Valleys with a barrier of under 15 meV between them count as one.", "The highest power factor is sought among the dopings of 10¹⁷ to 10²¹ per cm³ that give the coefficient the carriers' own sign, and leave the Fermi level within 0.5 eV of the gap. At 900 K it is still rising at one of those limits."]}, "run_times": {"this_property": ["r²SCAN+SOC single point with band energies, 3 runs (20 atoms, 3×3×3 k-mesh): from 16 s (bands at 21 k-points) to 1.8 min (bands at 157 k-points) on 16 vCPUs, summing to 2.9 min.", "BoltzTraP2, band interpolation and Boltzmann transport (20 atoms, 16 bands, 171 irreducible k-points): 5 s on 4 vCPUs (AMD EPYC).", "BoltzTraP2, band interpolation and search for valleys (20 atoms, 16 bands, 171 irreducible k-points): 2 s on 4 vCPUs (AMD EPYC).", "Together these used 46 vCPU-minutes."]}}